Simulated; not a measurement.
{"formula": "Ba6In5N", "space_group": "R-3c", "property": "surface energy and work function", "of": {"face": "(0 0 0 1)", "termination": "half a plane of N, with In at 1.20 Å beneath it as cut"}, "method": {"name": "r²SCAN on a slab", "program": "dft", "known_error": "In our r²SCAN tests on four faces of Fe and Ni, work functions were 0.25 to 1.0 eV too low, and Fe's mean surface energy matched measurement; other magnets' are untested."}, "notes": ["The slab was started in the crystal's magnetic order, and no other was tried at the face.", "The surface stress is rough: in our test on one face of a metal, it went from 0.8 to 1.9 N/m with the mesh and the thickness.", "The cut leaves half of one plane on each side, and a face that ends in a whole plane can have very different values.", "The cut breaks 10.1 Ba–In (3.76 Å) and 5.1 Ba–N (2.78 Å) bonds per nm², for the two new faces together.", "The slab is bare and stoichiometric. A learned potential (PET-OMat) chose its cut and starting positions, from which r²SCAN relaxed it. A reconstruction may have been missed, and no other thickness was tried."], "caution": "Some of these results are doubtful; see the notes after them.", "structure": {"cell": {"a": 8.276, "c": 44.361}, "sites": [["Ba", "36f", 0.0178, 0.4505, 0.2016], ["In", "12c", 0, 0, 0.1937], ["In", "18e", 0.7858, 0, 0.25], ["N", "6b", 0, 0, 0]], "relaxed_in": "r²SCAN", "starting_structure": "a measured one from the Crystallography Open Database", "slab": {"atoms": 48, "thickness_A": 14.8, "surface_cell": {"a": 8.28, "b": 14.33, "gamma": 90.0}}}, "values": {"surface_energy_J_per_m2": 0.6, "work_function_eV": 2.67, "tensile_surface_stress_averaged_over_directions_N_per_m": -0.1, "outer_atoms_move_out_from_slab_middle_A": {"N": -1.13}}, "ground_state": {"method": "r²SCAN", "program": "dft", "energy_above_hull_meV_per_atom": 0, "magnetic_order": "ferromagnetic", "kind_of_order_is_decided_in_this_method": false}, "notes_on_the_results": {"notes": ["Relaxing moves N atoms by up to 1.1 Å, so the values are of a face that has rearranged, and may no longer end as it was cut.", "Another cut of this face gives 0.68 J/m².", "The remaining notes are on the crystal's structure and ground state.", "The magnetic order is undecided, since a rougher run with opposed spins, which are slight within the atomic spheres, ended near or below parallel spins and wasn't followed up. DFT often gives a metal weak moments that the real one lacks, so this one's may not be real."]}, "run_times": {"this_property": ["The learned potential PET-OMat, first guess at the structure, which DFT may not use (24 atoms): 8 s on 4 vCPUs (AMD EPYC).", "The learned potential PET-OMat, screening and relaxations of candidate slabs, 3 runs (at most 96 atoms): from 81 s (1 face) to 8.1 min (14 faces) on 16 vCPUs, summing to 12 min.", "r²SCAN relaxation in a fixed cell, 5 runs (48 atoms, 15 k-points, spin-polarised, cell with vacuum): from 3.7 min to 14 min (both of those: 6 steps) on 16 vCPUs (AMD EPYC), summing to 44 min.", "r²SCAN relaxation in a fixed cell (96 atoms, 9 k-points, spin-polarised, cell with vacuum, 6 steps): 14 min on 32 vCPUs (AMD EPYC).", "r²SCAN single point, 13 runs (spin-polarised): from 3.9 min to 25 min (both of those: 48 atoms, 28 k-points, cell with vacuum) on 16 vCPUs (AMD EPYC), summing to 2.1 h.", "r²SCAN single point (96 atoms, 16 k-points, spin-polarised, cell with vacuum): 38 min on 32 vCPUs (Intel Xeon).", "Together these used 77 vCPU-hours.", "These runs were for 6 cuts of its faces together."]}}